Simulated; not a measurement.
{"formula": "CuF2", "space_group": "P4_2/mnm", "property": "orbital make-up of the electronic states", "method": {"name": "r²SCAN+U (U = 3 eV on Cu), with Löwdin's projections of the states", "program": "our DFT code", "known_error": "In our tests on eleven compounds of Cr to Ni, VASP's U, which acts on other orbitals than our DFT code's, gave the d states 1 to 9 points more of the valence edge, in one made the lowest empty state another band's, and moved the d states' centre up by up to 0.4 eV and the anion's p down by up to 0.6 in the five where those were compared, while another choice of orbitals often changes a share by 10 to 60% of itself."}, "notes": ["Our DFT code projects the states on free atoms' orbitals, made orthogonal by Löwdin's method, and our own script averages over energy, so counts and shares are approximate.", "A shell's centre is the mean energy of the middle 80% of its filled states, over all its element's atoms, and its marks are the means around their 10% and 90% points. Its count includes its share of the bonds, so a formally empty shell has one too.", "What a shell has below the lowest energy that is counted, as in the 2s bands of N, O and F, is left out, so its count can be short.", "Energies are from the valence-band top, and states are counted down to −12 eV. A shell may have gaps between its marks, so its centre is a mean and needn't be a level. Weight in a distant band can pull a mark far out, and the centre too.", "The U lowers the filled states of the shell that it acts on and raises the empty ones, so these figures depend on its size.", "The shares of the highest filled and the lowest empty state are means over any states that are degenerate with them. Those within 0.3 eV can differ, since a flatter band nearby can outweigh that state.", "The rest of the states lies in shells that aren't named, such as most elements' outer s, or in no orbital, as between the atoms. Most metals' empty p shells aren't projected on, so their neighbours' counts and shares take in part of that weight.", "The remaining notes are on the crystal's structure and ground state.", "A measured crystal that otherwise matches it is reported with a distortion to a lower symmetry, which the calculated one lacks.", "In our tests on five chlorides and bromides, the gap in r²SCAN with a U was up to 1.5 eV too narrow. We have tested no fluoride, whose gap may be several eV too narrow.", "r²SCAN+U can choose the wrong magnetic order, or give one to a crystal that really has none."], "caution": "The crystal's structure or ground state is in some doubt; see the notes after the results.", "values": {"filled_shells": {"Cu 3d": {"electrons_per_atom": 9.1, "centre_eV": -3.04, "lower_mark_eV": -5.5, "upper_mark_eV": -1.1}, "F 2p": {"electrons_per_atom": 5.7, "centre_eV": -3.35, "lower_mark_eV": -5.5, "upper_mark_eV": -1.3}}, "shares_within_0.3_eV_of_the_valence_band_top_percent": {"Cu 3d": 57, "F 2p": 42, "the rest": 1}, "shares_within_0.3_eV_of_the_conduction_band_bottom_percent": {"Cu 3d": 82, "F 2p": 11, "the rest": 7}, "shares_of_the_highest_filled_state_percent": {"Cu 3d": 55, "F 2p": 44, "the rest": 1}, "shares_of_the_lowest_empty_state_percent": {"Cu 3d": 85, "F 2p": 6, "the rest": 9}}, "structure": {"cell": {"a": 4.515, "c": 3.29}, "sites": [["Cu", "2a", 0, 0, 0], ["F", "4f", 0.2943, 0.2943, 0]], "relaxed_in": "r²SCAN+U (U = 3 eV on Cu)", "starting_structure": "a calculated one from the Open Quantum Materials Database"}, "ground_state": {"method": "r²SCAN+U", "program": "our DFT code", "energy_above_hull_meV_per_atom": 11, "magnetic_order": "antiferromagnetic"}, "notes_on_the_results": {"notes": ["The remaining notes are on the crystal's structure and ground state.", "The crystal lies 11 meV per atom above another structure of this formula, a measured one (COD 1533167) in space group P2_1/c.", "The electrons with a U may settle in several states, and this is the lowest that a search found in this cell."]}, "run_times": {"this_property": ["Our DFT code, r²SCAN+U single point with density of states (6 atoms, 288 k-points, 2,448-point k-mesh for the density of states, spin-polarised): 19 s on 16 vCPUs (AMD EPYC)."]}}